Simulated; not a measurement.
{"formula": "NaN2HO6", "space_group": "C2/c", "property": "relaxed structure and formation energy", "method": {"name": "r²SCAN", "program": "dft", "known_error": "On oxides and halides in our tests, it missed measured formation enthalpies by 0.07 eV per atom and volumes by 1% on average. Its competing phases and elements may have used any of our builds. Put on one zero, their energies agreed within 0.13 meV per atom in nine of ten, but about one magnetic run in fifty ended in another state."}, "notes": ["The hull is built from a list of measured and predicted phases of these elements, in the same method. Most of those were relaxed by a learned potential and then loosely by DFT, which in a few left the potential's cell as it was.", "A label such as O1 counts that element's sites, in the structure's order.", "The formation energy is relative to bcc Na, N₂ molecules, H₂ molecules and O₂ molecules.", "Our list of phases has no other structure of this formula, so none was compared.", "The gap in r²SCAN is typically 20 to 30% too narrow, by our tests."], "structure": {"cell": {"a": 10.496, "b": 7.831, "c": 7.132, "beta": 129.5}, "sites": [["Na", "4e", 0, 0.1776, 0.25], ["N", "8f", 0.2212, 0.4449, 0.8627], ["H", "4e", 0, 0.6556, 0.25], ["O", "8f", 0.1095, 0.3274, 0.7375], ["O", "8f", 0.1415, 0.0803, 0.0757], ["O", "8f", 0.1872, 0.4238, 0.418]], "relaxed_in": "r²SCAN", "before_relaxation": {"source": "a calculated one from the Alexandria database", "space_group": "C2/c", "cell": {"a": 10.773, "b": 8.267, "c": 7.203, "beta": 131.11}, "sites": [["Na", "4e", 0, 0.1863, 0.25], ["N", "8f", 0.2234, 0.4514, 0.8637], ["H", "4e", 0, 0.6385, 0.25], ["O", "8f", 0.1058, 0.3424, 0.7352], ["O", "8f", 0.1402, 0.0808, 0.0701], ["O", "8f", 0.1948, 0.4174, 0.4162]]}}, "values": {"formation_energy_eV_per_atom": -0.703, "energy_above_hull_meV_per_atom": 25, "cohesive_energy_eV_per_atom": 3.71, "band_gap_eV": 3.97, "gap_is_direct": false, "least_direct_gap_eV": 4.0, "density_g_per_cm3": 2.17, "volume_Å3_per_atom": 11.31, "magnetic_order": "none", "dimensions_of_bonding": 3, "is_polar": false, "nearest_neighbours_Å": {"H–O": 1.22, "N–O": 1.23, "Na–O": 2.45}, "neighbours": {"Na": "10 O (8 at 2.45 to 2.70 and 2 at 3.11 Å)", "N": "3 O (2 at 1.23 and 1 at 1.30 Å)", "H": "2 O at 1.22 Å (167° apart)", "O1": "1 H at 1.22 Å, 1 N at 1.30 Å and 1 Na at 3.11 Å", "O2": "1 N at 1.23 Å and 2 Na at 2.58 and 2.70 Å", "O3": "1 N at 1.23 Å and 2 Na at 2.45 and 2.67 Å"}, "shortest_distances_of_other_pairs_Å": {"Na–N": 3.04}, "lowest_mixture_of_other_formulas": [{"formula": "HNO3", "space_group": "P2_1/c", "share_of_atoms": 0.5, "formation_energy_eV_per_atom": -0.456, "structure_is_from": "the Materials Project"}, {"formula": "NaNO3", "space_group": "R-3c", "share_of_atoms": 0.5, "formation_energy_eV_per_atom": -1.001, "structure_is_from": "the Materials Project"}], "energy_above_that_mixture_meV_per_atom": 25}, "notes_on_the_results": {"notes": ["DFT reaches this structure both by itself and after a learned potential has taken the relaxation's first steps. No distortion of lower symmetry was looked for, except any that an order of spins or orbitals brings, so the crystal may be unstable against one.", "Through its 10 O, Na shares edges with 4 Na and 2 N, and corners with 6 N. Through its 3 O, N shares an edge with 1 Na, and corners with 3 Na.", "No moments survive from a start with parallel spins.", "The band gap is indirect, from the zone-boundary point k = (1, 0, 0) to the zone-boundary point k = (0.5, 0.5, 0). The least direct gap lies at a point near k = (0.39, 0.63, −0.06). Here k is in the reciprocal axes of the conventional cell."]}, "run_times": {"relaxation_and_ground_state": ["The learned potential PET-MAD, first guess at the structure, which DFT may not use (20 atoms): 24 s on 4 vCPUs (Intel Xeon).", "r²SCAN single point, 2 runs (20 atoms, 45 k-points, spin-polarised): 19 to 21 s each on 4 vCPUs (Intel Xeon).", "r²SCAN single point (20 atoms, 180 k-points): 7 s on 16 vCPUs (Intel Xeon).", "r²SCAN relaxation, 2 runs (20 atoms, 11 steps): 18 s (45 k-points) and 18 s (3×3×3 k-mesh) on 16 vCPUs (Intel Xeon).", "r²SCAN single point with band energies, 2 runs (20 atoms, 45 k-points): 7 s (bands at 42 k-points) and 12 s (bands at 99 k-points) on 16 vCPUs (Intel Xeon).", "Together these used 21 vCPU-minutes."]}}